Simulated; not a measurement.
{"material": "amorphous Al₂₉Hf₂₈Y₂₂Zr₂₁ oxide", "nominal_atomic_percent": {"Al": 10.56, "Hf": 10.2, "O": 63.57, "Y": 8.01, "Zr": 7.65}, "how_its_cells_were_made": "The learned potential PET-MAD-S 1.6 cooled 6 melts of about 98 atoms (starting temperature 4100 to 4500 K) at 90 to 99 K/ps, with its pressure corrected to DFT's, to 45% of their starting temperature, and then to 300 K in a few ps. VASP, in r²SCAN+rVV10 without spin, then relaxed each glass's atoms and volume at 0 K. Springs kept the hot anions from pairing. So fast a quench leaves more disorder than a real glass has, and the composition may really crystallise or unmix.", "cell": "Number 5 of 6. One cell's values scatter about the glass's.", "atoms_in_the_cell": {"Al": 10, "Hf": 10, "O": 63, "Y": 8, "Zr": 8}, "structure": {"method": "A learned potential's quench, last relaxed in r²SCAN+rVV10 by our DFT code.", "cubic_cell_side_angstrom": 10.624, "positions_angstrom": {"Al": [[6.65, 1.06, 8.84], [3.3, 8.66, 5.18], [6.96, 9.38, 5.23], [9.35, 4.44, 8.65], [8.54, 7.22, 9.82], [8.81, 7.08, 4.35], [10.25, 4.97, 0.78], [6.84, 1.29, 3.48], [3.21, 9.79, 10.0], [5.25, 9.73, 7.03]], "Hf": [[2.63, 4.13, 10.42], [5.92, 3.38, 6.08], [1.4, 6.66, 3.47], [8.48, 9.52, 1.44], [6.06, 8.7, 9.65], [1.32, 10.21, 6.82], [9.52, 1.96, 6.83], [7.33, 6.36, 1.76], [9.22, 10.07, 8.91], [3.67, 1.57, 7.99]], "O": [[3.92, 2.98, 6.42], [1.07, 5.42, 10.3], [10.43, 2.58, 4.99], [3.24, 7.01, 4.53], [1.59, 10.0, 0.26], [2.23, 2.8, 8.86], [0.72, 4.82, 4.29], [8.41, 2.19, 3.29], [5.88, 2.4, 2.43], [2.36, 8.4, 6.66], [2.9, 8.03, 9.64], [3.44, 1.03, 10.32], [5.18, 10.59, 8.65], [8.23, 8.0, 2.85], [7.67, 4.41, 8.08], [10.11, 0.16, 5.83], [9.7, 0.66, 0.06], [5.24, 8.12, 7.79], [8.25, 1.24, 8.15], [10.57, 7.53, 4.58], [8.07, 5.61, 3.5], [2.07, 8.07, 2.22], [10.59, 8.94, 7.8], [7.77, 10.5, 4.18], [7.05, 0.33, 1.82], [9.94, 3.85, 2.22], [1.38, 2.72, 0.75], [6.74, 4.49, 1.12], [10.37, 3.62, 7.48], [8.88, 6.07, 0.48], [2.81, 4.68, 1.99], [10.1, 9.92, 2.57], [4.37, 3.22, 0.55], [5.75, 5.5, 6.62], [5.67, 2.41, 8.01], [9.51, 3.73, 10.23], [7.98, 3.04, 5.76], [9.64, 8.59, 10.47], [9.44, 6.23, 8.52], [1.86, 5.67, 7.08], [6.89, 10.16, 6.74], [6.69, 6.46, 9.37], [0.08, 0.85, 8.24], [2.32, 10.04, 4.65], [5.68, 1.64, 4.86], [5.11, 8.89, 5.15], [1.96, 1.49, 6.41], [0.33, 6.22, 1.92], [4.01, 5.1, 9.33], [3.84, 0.7, 2.71], [9.05, 5.8, 5.82], [2.39, 10.56, 8.53], [6.57, 2.04, 10.34], [2.75, 3.01, 4.15], [7.44, 7.68, 5.4], [5.42, 6.28, 2.45], [7.37, 10.23, 9.88], [0.86, 1.39, 3.0], [7.98, 8.29, 8.43], [5.38, 4.34, 4.33], [7.23, 8.05, 0.56], [4.75, 9.56, 0.35], [3.99, 0.16, 6.47]], "Y": [[1.73, 3.7, 6.17], [1.11, 7.66, 0.3], [6.0, 4.21, 9.63], [3.5, 6.74, 8.01], [0.21, 6.97, 6.82], [8.36, 2.42, 0.98], [5.41, 6.54, 4.61], [1.91, 10.19, 2.43]], "Zr": [[9.19, 4.09, 4.36], [5.04, 1.13, 1.0], [7.44, 6.42, 7.38], [3.61, 1.31, 4.75], [9.79, 0.73, 3.95], [1.33, 3.34, 2.77], [4.94, 4.23, 2.31], [1.13, 1.22, 10.0]]}}, "density": {"method": "The volume that VASP's r²SCAN+rVV10 gave after the learned potential's quench.", "known_error": "It was 4% from the measured density (root mean square) in 45 oxide glasses and dense films.", "g_per_cm3": 6.24}, "thermal_conductivity": {"method": "Calculated by the harmonic theory of Allen and Feldman, in r²SCAN+rVV10 without spin, by our plane-wave PAW DFT code. That relaxed the cell's atoms again at its volume, to 0.003 eV/Å, and found its force constants by perturbation theory, at 500 eV and Γ. They were interpolated to 4×4×4 wavevectors, with the long-ranged forces of the Born charges. A mode's diffusivity sums its couplings to the others by the heat flux, and we gave that sum's delta function a Gaussian's standard deviation of 1.2 meV, which is four spacings of the lower half of the modes. The modes have Bose–Einstein statistics, and the structure is frozen at every temperature. Anharmonicity, the long free paths of sound waves, any electrons' heat and a film's interfaces are left out.", "known_error": "It usually reads low, and it failed its check on films. For about 55 bulk oxide glasses at room temperature, it gave a median 0.8 of the measured value, and 0.65 to 1.1 for eight in ten. About a quarter of those were measured as diffusivities, which we multiplied by our own heat capacities. For 19 oxide and nitride films the median was 0.8 too, but that range was 0.5 to 1.6, and it predicted the changes between one laboratory's films no better than assuming none. In–Zn and In–Ga–Zn oxides read 0.45 to 0.75, and no oxide of Hf or Zr could be checked. Other temperatures are nearly unchecked, and the cold values can be much lower still, as Si₃N₄'s was at 100 K.", "at_300_k_w_per_m_k": 0.907, "along_x_y_and_z_at_300_k_w_per_m_k": [0.873, 0.927, 0.922], "by_temperature_w_per_m_k": {"100 K": 0.417, "150 K": 0.598, "200 K": 0.736, "250 K": 0.836, "300 K": 0.907, "400 K": 0.996, "500 K": 1.05, "600 K": 1.07}}, "dielectric_response": {"method": "Perturbation theory in r²SCAN+rVV10 by our DFT code, on a shifted 2×2×2 mesh, with the ions' part from the harmonic modes at Γ. One soft mode can dominate that part in a cell.", "known_error": "These weren't themselves checked against measurements. In 356 oxide cells both constants were a median 2% above those of a method in VASP, whose static constant erred by about 25% against measured oxides. That one was 1.6 to 1.8 times too high for five of nine films with much La or Zr, and only 0.4 to 0.6 of the four highest measured constants, those of Nb₂O₅, SrTa₂O₆, LaLuO₃ and a bismuth borate.", "electronic_dielectric_constant": 4.04, "static_dielectric_constant": 17.9, "mean_born_charges_e": {"Al": 2.9, "Hf": 4.86, "O": -2.34, "Y": 3.84, "Zr": 4.87}}, "run_times": ["r²SCAN+rVV10 relaxation, perturbation theory with a field and Allen–Feldman sums in our DFT code (99 atoms): 561 s on 16 vCPUs (AMD EPYC)."]}